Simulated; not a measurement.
{"formula": "La6CN2", "space_group": "C2/m", "property": "relaxed structure and formation energy", "method": {"name": "r²SCAN+rVV10", "program": "dft", "known_error": "On layered crystals in our tests, it missed measured formation enthalpies by 0.08 eV per atom and volumes by 1.9% on average. Its competing phases and elements may have used any of our builds. Put on one zero, their energies agreed within 0.13 meV per atom in nine of ten, but about one magnetic run in fifty ended in another state."}, "notes": ["A learned potential took the relaxation's first steps, and DFT finished it. No distortion of lower symmetry was looked for, except any that an order of spins or orbitals brings, so the crystal may be unstable against one.", "The hull is built from a list of measured and predicted phases of these elements, in the same method. Most of those were relaxed by a learned potential and then loosely by DFT, which in a few left the potential's cell as it was.", "The states at the Fermi level are averaged over about 0.1 eV.", "A label such as La1 counts that element's sites, in the structure's order.", "The formation energy is relative to double hcp La, graphite and N₂ molecules.", "Our list of phases has no other structure of this formula, so none was compared.", "r²SCAN+rVV10 can give a metal moments that are too large, or that the real one lacks, and can choose the wrong order."], "caution": "Some of these results are doubtful; see the notes after them.", "structure": {"cell": {"a": 17.902, "b": 3.718, "c": 7.586, "beta": 109.71}, "sites": [["La", "4i", 0.1538, 0, 0.0904], ["La", "4i", 0.1819, 0, 0.5743], ["La", "4i", 0.4822, 0, 0.752], ["C", "2a", 0, 0, 0], ["N", "4i", 0.3303, 0, 0.6641]], "relaxed_in": "r²SCAN+rVV10", "before_relaxation": {"source": "a calculated one from the Alexandria database", "space_group": "C2/m", "cell": {"a": 17.685, "b": 3.714, "c": 7.835, "beta": 110.09}, "sites": [["La", "4i", 0.1565, 0, 0.1018], ["La", "4i", 0.1803, 0, 0.5666], ["La", "4i", 0.4853, 0, 0.7609], ["C", "2a", 0, 0, 0], ["N", "4i", 0.332, 0, 0.6663]]}}, "values": {"formation_energy_eV_per_atom": -0.782, "energy_above_hull_meV_per_atom": 11, "cohesive_energy_eV_per_atom": 5.52, "band_gap_eV": 0.0, "states_at_fermi_level_per_eV_per_atom": 0.53, "unenhanced_sommerfeld_coefficient_mJ_per_K2_per_mol_of_atoms": 1.26, "density_g_per_cm3": 6.1, "volume_Å3_per_atom": 26.41, "magnetic_order": "ferromagnetic", "kind_of_order_is_decided_in_this_method": false, "net_moment_μB_per_formula_unit": 0.93, "dimensions_of_bonding": 2, "is_polar": false, "nearest_neighbours_Å": {"La–N": 2.51, "La–C": 2.59}, "neighbours": {"La1": "2 N at 2.58 Å, 1 C at 2.60 Å and 9 La at 3.53 to 3.76 Å", "La2": "3 N (1 at 2.51 and 2 at 2.55 Å) and 9 La at 3.53 to 3.72 Å", "La3": "1 N at 2.57 Å, 2 C at 2.59 Å and 9 La at 3.57 to 3.76 Å", "C": "6 La (4 at 2.59 and 2 at 2.60 Å) [CLa₆ octahedron]", "N": "6 La at 2.51 to 2.58 Å [NLa₆ octahedron, angles 87 to 94°]"}, "lowest_mixture_of_other_formulas": [{"formula": "La4N3", "space_group": "R-3m", "share_of_atoms": 0.518, "formation_energy_eV_per_atom": -1.388, "structure_is_from": "OQMD"}, {"formula": "La2C", "space_group": "R-3m", "share_of_atoms": 0.333, "formation_energy_eV_per_atom": -0.22, "structure_is_by_analogy": true}, {"formula": "La", "share_of_atoms": 0.148}], "energy_above_that_mixture_meV_per_atom": 11}, "notes_on_the_results": {"notes": ["A rougher run with slight opposed spins ended close enough in energy to parallel spins that those may not be the lowest, so the kind of order isn't decided.", "Through its 1 C and 2 N, La1 shares edges with 3 La, and corners with 9 La (La–N/C–La 92 to 180°). Through its 3 N, La2 shares edges with 3 La, and corners with 9 La (La–N–La 91 to 179°). Through its 2 C and 1 N, La3 shares edges with 3 La, and corners with 9 La (La–N/C–La 91 to 180°).", "The strongest bonds, judged by their lengths, form layers, and the shortest contact between those is La–La at 4.08 Å."]}, "run_times": {"relaxation_and_ground_state": ["The learned potential PET-MAD, first guess at the structure, which DFT may not use (9 atoms): 17 s on 4 vCPUs (Intel Xeon).", "r²SCAN+rVV10 single point (9 atoms, 36 k-points, spin-polarised): 31 s on 4 vCPUs (AMD EPYC).", "r²SCAN+rVV10 single point, 11 runs: from 7 s (9 atoms, 225 k-points, light settings) to 52 s (18 atoms, 120 k-points, spin-polarised, light settings) on 16 vCPUs (AMD EPYC), summing to 4.1 min.", "r²SCAN+rVV10 relaxation, 3 runs (9 atoms): from 15 s (160 k-points, 6 steps) to 44 s (160 k-points, spin-polarised, 7 steps) on 16 vCPUs (AMD EPYC), summing to 87 s.", "r²SCAN+rVV10 single point with band energies (9 atoms, 405 k-points, bands at 282 k-points, spin-polarised): 49 s on 16 vCPUs (AMD EPYC).", "Together these used 1.8 vCPU-hours."]}}